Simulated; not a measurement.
{"formula": "Ni6RhPd", "space_group": "P4/mmm", "property": "relaxed structure and formation energy", "method": {"name": "r²SCAN", "program": "dft", "known_error": "On magnetic metals in our tests, it missed measured formation enthalpies by 0.08 eV per atom and volumes by 2% on average. Its competing phases and elements may have used any of our builds. Put on one zero, their energies agreed within 0.13 meV per atom in nine of ten, but about one magnetic run in fifty ended in another state."}, "notes": ["A learned potential took the relaxation's first steps, and DFT finished it. No distortion of lower symmetry was looked for, except any that an order of spins or orbitals brings, so the crystal may be unstable against one.", "The hull is built from a list of measured and predicted phases of these elements, in the same method. Most of those were relaxed by a learned potential and then loosely by DFT, which in a few left the potential's cell as it was.", "In our tests the cohesive energies of 22 transition metals missed by 0.4 eV per atom on average, and a compound carries its elements' errors in proportion.", "The states at the Fermi level are averaged over about 0.1 eV.", "A label such as Ni1 counts that element's sites, in the structure's order.", "The formation energy is relative to ferromagnetic fcc Ni, fcc Rh and fcc Pd (ferromagnetic in r²SCAN, unlike the real metal; the moments lower that metal by about 10 meV per Pd atom).", "Our list of phases has no other structure of this formula, so none was compared.", "The calculation leaves out spin–orbit coupling, which is strong on Rh, and can change or remove the moments, and with them the order and any gap.", "r²SCAN can give a metal moments that are too large, or that the real one lacks, and can choose the wrong order."], "structure": {"cell": {"a": 3.599, "c": 7.198}, "sites": [["Ni", "1a", 0, 0, 0], ["Ni", "1b", 0, 0, 0.5], ["Ni", "4i", 0, 0.5, 0.2465], ["Rh", "1c", 0.5, 0.5, 0], ["Pd", "1d", 0.5, 0.5, 0.5]], "relaxed_in": "r²SCAN", "before_relaxation": {"source": "a calculated one from the Alexandria database", "space_group": "P4/mmm", "cell": {"a": 3.633, "c": 7.279}, "sites": [["Ni", "1a", 0, 0, 0], ["Ni", "1b", 0, 0, 0.5], ["Ni", "4i", 0, 0.5, 0.2463], ["Rh", "1c", 0.5, 0.5, 0], ["Pd", "1d", 0.5, 0.5, 0.5]]}}, "values": {"formation_energy_eV_per_atom": 0.017, "energy_above_hull_meV_per_atom": 22, "cohesive_energy_eV_per_atom": 4.67, "band_gap_eV": 0.0, "states_at_fermi_level_per_eV_per_atom": 1.07, "unenhanced_sommerfeld_coefficient_mJ_per_K2_per_mol_of_atoms": 2.51, "density_g_per_cm3": 10.0, "volume_Å3_per_atom": 11.65, "magnetic_order": "ferromagnetic", "kind_of_order_is_decided_in_this_method": true, "net_moment_μB_per_formula_unit": 6.13, "dimensions_of_bonding": 3, "is_polar": false, "nearest_neighbours_Å": {"Ni–Ni": 2.53, "Ni–Rh": 2.53, "Ni–Pd": 2.54}, "neighbours": {"Ni1": "8 Ni at 2.53 Å and 4 Rh at 2.54 Å [cuboctahedron]", "Ni2": "4 Pd at 2.54 Å and 8 Ni at 2.56 Å [cuboctahedron]", "Ni3": "8 Ni (2 at 2.53, 4 at 2.54 and 2 at 2.56 Å), 2 Rh at 2.53 Å and 2 Pd at 2.56 Å [cuboctahedron]", "Rh": "12 Ni (8 at 2.53 and 4 at 2.54 Å) [cuboctahedron]", "Pd": "12 Ni (4 at 2.54 and 8 at 2.56 Å) [cuboctahedron]"}, "shortest_distances_of_other_pairs_Å": {"Rh–Rh": 3.6, "Pd–Pd": 3.6, "Rh–Pd": 3.6}, "lowest_mixture_of_other_formulas": [{"formula": "Ni4Rh", "space_group": "I4/m", "share_of_atoms": 0.625, "formation_energy_eV_per_atom": -0.002, "structure_is_from": "Alexandria"}, {"formula": "Ni", "share_of_atoms": 0.208}, {"formula": "NiPd3", "space_group": "P4/mmm", "share_of_atoms": 0.167, "formation_energy_eV_per_atom": -0.023, "structure_is_by_analogy": true}], "energy_above_that_mixture_meV_per_atom": 22}, "run_times": {"relaxation_and_ground_state": ["The learned potential PET-OMat, first guess at the structure, which DFT may not use (8 atoms): 10 s on 4 vCPUs (AMD EPYC).", "r²SCAN single point, 13 runs (8 atoms): from 8 s (486 k-points, light settings) to 30 s (968 k-points, spin-polarised) on 4 vCPUs (AMD EPYC), summing to 3.7 min.", "r²SCAN relaxation (8 atoms, 384 k-points, spin-polarised, 6 steps): 11 s on 16 vCPUs (AMD EPYC).", "r²SCAN relaxation (8 atoms, 432 k-points, 6 steps): 16 s on 4 vCPUs (AMD EPYC).", "r²SCAN single point with band energies (8 atoms, 968 k-points, bands at 234 k-points, spin-polarised): 18 s on 16 vCPUs (AMD EPYC).", "Together these used 24 vCPU-minutes."]}}